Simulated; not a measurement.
{"formula": "Pd4AuIn", "space_group": "C2/m", "property": "optical response and colour of a metal", "method": {"name": "r²SCAN", "program": "dft", "known_error": "In our tests on 21 metals, its reflectance near 633 nm missed the measured one by 4 percentage points in the median, but by 19 to 28 in copper, TiN and AuAl₂, and in an earlier test by 38 in VN."}, "notes": ["The spectrum is that of independent particles, without local fields or spin–orbit coupling. The free electrons' damping isn't calculated, but taken as 0.1 eV. The transitions between bands are smeared by 0.1 eV, and their lifetimes, which would smooth peaks and dips, are left out.", "A reflectance is a flat surface's at normal incidence, and the colour is that of its mirror reflection in daylight. They and ε are means over polarisations. The film is free-standing and has that mean ε, and the sunlight is AM1.5G. The sphere is far smaller than the wavelength, and a value for a range is a mean over photon energy.", "The lowest plasmon is taken as the first energy at which ε₁ rises through zero with an ε₂ under 2, or under 5 if that zero is sharp."], "values": {"unscreened_plasma_energy_of_free_electrons_eV": 6.1, "least_unscreened_plasma_energy_over_polarisations_eV": 5.88, "polarisation_of_plasmon_and_onset": "none, as they are those of the mean ε", "lowest_plasmon_eV": null, "interband_onset_eV": null, "reflectance_percent": {"450 nm": 51, "550 nm": 56, "633 nm": 60, "650 nm": 61}, "permittivity_at_633_nm": {"ε1": -7.2, "ε2": 15}, "interband_ε2": {"0.5 eV": 33, "0.75 eV": 28, "1 eV": 27, "1.25 eV": 23, "1.5 eV": 19, "2 eV": 15, "3 eV": 10, "5 eV": 5.2}, "plasmonic_quality_−ε1/ε2_at_633_nm": 0.47, "colour_CIELAB": {"L*": 80, "a*": 2, "b*": 5, "C*": 5}, "sunlight_absorbed_by_an_opaque_piece_percent": 35, "daylight_through_a_10_nm_film_percent": 30, "width_of_hyperbolic_range_eV": 0.0, "absorption_of_a_small_sphere_in_water_um2_per_um3": {"400 to 700 nm": 21, "700 to 1350 nm": 5.4}, "mean_interband_ε2_from_800_to_2500_nm": 25}, "structure": {"cell": {"a": 8.897, "b": 3.942, "c": 5.772, "beta": 108.14}, "sites": [["Pd", "4i", 0.3328, 0, 0.1676], ["Pd", "4i", 0.3346, 0, 0.6667], ["Au", "2a", 0, 0, 0], ["In", "2c", 0, 0, 0.5]], "relaxed_in": "r²SCAN", "starting_structure": "a calculated one from the Alexandria database"}, "ground_state": {"method": "r²SCAN", "program": "dft", "energy_above_hull_meV_per_atom": 18, "magnetic_order": "none"}, "notes_on_the_results": {"notes": ["The free electrons' plasma energy is 6.10 eV (6.3 along b, 6.1 at 44° from a and 5.9 at 26° from c). The mean ε₁ first rises through zero at 6.63 eV, but with an ε₂ of 4.0 that is too damped to count as a plasmon. With such a loss a zero counts only if its width is under a fifth of its energy, and this one's width is more than that energy. The mean ε has no plasmon up to 24 eV.", "The mean ε₂ of the transitions between bands is already over 1 at 0.3 eV, the lowest energy that is looked at, so no onset is given.", "At 633 nm, depending on the polarisation, the reflectance runs from 55 to 64%, a contrast of 9 points.", "The absorption of a small sphere of it in water has no strong, clear peak between 0.5 and 5 eV, but rises to 79 μm² per μm³ by 5 eV. The sphere's plasmon needs ε₁ near −3.5 and a small ε₂.", "From 6.20 eV to 8 eV, the highest that is looked at, ε₁ is negative for one polarisation and positive for another. But to count as hyperbolic it has to be larger in size than ε₂ in both, and no such range is 0.05 eV wide. Within that stretch it comes nearest at 7.55 eV, where ε is −0.56 + 3.4i along c and 0.59 + 3.6i perpendicular to the bc plane."]}, "run_times": {"this_property": ["r²SCAN single point with independent-particle optics (6 atoms, 648 k-points, 50 empty bands): 37 min on 4 vCPUs (AMD EPYC)."]}}